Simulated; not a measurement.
{"formula": "Ba2Ag2TeSeF2", "space_group": "P4mm", "property": "electronic permittivity and Born charges", "method": {"name": "HSE06 perturbation theory, with the ions held, on the structure from r²SCAN", "program": "dft", "known_error": "In our tests of HSE06 on 19 crystals without moments, the electronic permittivity was typically 2% from the measured one, and at worst 35% too low."}, "notes": ["The indices and the reflectance, at normal incidence, hold well below the gap and above the vibrations, and the polarisability is by Clausius and Mossotti's relation. A single permittivity is a mean over directions, and the single index and the reflectance follow from the mean electronic permittivity. The principal indices are listed lowest first, and the birefringence is their spread.", "Tensors have x along a and y in the plane of a and b, and a Born tensor is that of the atom at its site's listed position, with a row for each direction of the field. An element's sites are numbered in the structure's order.", "The structure's stability wasn't tested in HSE06.", "The values leave out spin–orbit coupling.", "The remaining notes are on the crystal's structure and ground state.", "r²SCAN puts Cu's and Ag's filled d levels too high, so such a compound's gap is typically 0.6 to 1.1 eV too narrow, and can close.", "With spin–orbit coupling a gap in r²SCAN is usually too narrow, so it needn't be nearer the real one than the gap without."], "caution": "Some of these results are doubtful; see the notes after them.", "structure": {"cell": {"a": 4.449, "c": 9.616}, "sites": [["Ag", "2c", 0.5, 0, 0], ["Ba", "1a", 0, 0, 0.3269], ["Ba", "1b", 0.5, 0.5, 0.6307], ["Te", "1a", 0, 0, 0.8102], ["Se", "1b", 0.5, 0.5, 0.1773], ["F", "2c", 0.5, 0, 0.4818]], "relaxed_in": "r²SCAN", "starting_structure": "a calculated one from the Open Quantum Materials Database"}, "values": {"electronic_permittivity": 5.18, "refractive_index": 2.27, "principal_refractive_indices": [2.085, 2.364, 2.364], "birefringence": 0.28, "reflectance_below_the_gap": 0.152, "electronic_polarisability_Å3_per_formula_unit": 26.4, "electronic_permittivity_tensor": [[5.59, 0, 0], [0, 5.59, 0], [0, 0, 4.35]], "born_charges_e": [{"site": "Ag", "mean": 0.99, "tensor": [[1.1, 0, 0], [0, 1.31, 0], [0, 0, 0.57]]}, {"site": "Ba1", "mean": 3.03, "tensor": [[2.84, 0, 0], [0, 2.84, 0], [0, 0, 3.42]]}, {"site": "Ba2", "mean": 2.99, "tensor": [[2.79, 0, 0], [0, 2.79, 0], [0, 0, 3.39]]}, {"site": "Te", "mean": -2.05, "tensor": [[-2.33, 0, 0], [0, -2.33, 0], [0, 0, -1.49]]}, {"site": "Se", "mean": -2.37, "tensor": [[-2.72, 0, 0], [0, -2.72, 0], [0, 0, -1.67]]}, {"site": "F", "mean": -1.79, "tensor": [[-1.45, 0, 0], [0, -1.53, 0], [0, 0, -2.4]]}]}, "ground_state": {"method": "r²SCAN", "program": "dft", "energy_above_hull_meV_per_atom": 4, "magnetic_order": "none"}, "notes_on_the_results": {"notes": ["Those differ slightly, which adds to the error of any difference between the runs, and can by itself fail a check.", "The field's k-mesh was a little too coarse. So HSE06's response is corrected by two thirds of the change that r²SCAN shows from that mesh to a converged one, since HSE06's electronic permittivity changed by about that share in our tests. Uncorrected, the mean electronic permittivity is 5.08."]}, "run_times": {"this_property": ["HSE06 single point (8 atoms, 32 k-points): 14 s on 16 vCPUs (AMD EPYC).", "HSE06 DFPT permittivity and Born charges with their ground state (8 atoms, 32 k-points): 4.4 min on 16 vCPUs (AMD EPYC).", "r²SCAN DFPT permittivity and Born charges with their ground state (8 atoms, 32 k-points): 63 s on 4 vCPUs (AMD EPYC).", "r²SCAN DFPT permittivity and Born charges with their ground state (8 atoms, 72 k-points, 200-point k-mesh for the density and further k-points of its own for the field's response): 86 s on 4 vCPUs (AMD EPYC).", "Together these used 84 vCPU-minutes."]}}